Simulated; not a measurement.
{"formula": "Mg2Si", "space_group": "Fm-3m", "property": "phonon-limited carrier mobility", "of": {"carriers": "holes"}, "method": {"name": "Iterated Boltzmann equation with all phonons and electron–phonon matrix elements in PBEsol at the structure given, dipoles and quadrupoles included, on bands that our own script fitted to HSE06's, with spin–orbit coupling in the bands but not in the permittivities", "program": "ABINIT 10.8.3, and our DFT code for HSE06's bands", "known_error": "It leaves out defects, dopants, polarons and two-phonon scattering, and our tests, in which ten mobilities came out 0.7 to 3.2 times those measured, had no crystal with so narrow a gap."}, "caution": "Some of these results are doubtful; see the notes after them.", "structure": {"cell": {"a": 6.338}, "sites": [["Mg", "8c", 0.25, 0.25, 0.25], ["Si", "4a", 0, 0, 0]], "relaxed_in": "r²SCAN", "starting_structure": "a measured one from the Crystallography Open Database"}, "values": {"drift_mobility_300K_cm2_per_V_s": 190, "weighted_mobility_300K_cm2_per_V_s": 320, "diffusion_coefficient_300K_cm2_per_s": 4.9, "momentum_relaxation_time_300K_fs": 45, "acoustic_branches_share_of_resistance_to_nearest_5_percent": null, "conductivity_mass_300K_in_electron_masses": 0.41, "density_of_states_mass_of_all_valleys_300K_in_electron_masses": 1.4, "effective_density_of_states_300K_1e19_per_cm3": 4.2, "modelled_seebeck_coefficient_at_1e18_per_cm3_300K_microvolt_per_K": 510, "modelled_highest_power_factor_300K_microwatt_per_cm_K2": 52, "electronic_permittivity": 14.0, "static_permittivity": 21.8, "highest_phonon_energy_meV": 43}, "measured": ["The measured static permittivity is 20, at 300 K (quoted from Madelung, Semiconductors: Data Handbook, 2004).", "The measured electronic permittivity is 13.3, at 300 K (quoted from Madelung, Semiconductors: Data Handbook, 2004).", "The measured hole mobility is 65 cm²/(V s), at 300 K (quoted by Zaitsev et al., Thermoelectrics for Power Generation - A Look at Trends in the Technology, 2016).", "A static permittivity can change greatly with temperature where a phonon is soft.", "Defects scatter too, so a real sample's value tends to lie below a perfect crystal's."], "ground_state": {"method": "r²SCAN", "program": "our DFT code", "energy_above_hull_meV_per_atom": 0, "magnetic_order": "none"}, "notes_on_the_results": {"notes": ["The mobility isn't shown to be converged with the carriers' mesh of wavevectors.", "The power factor isn't converged with the carriers' mesh of wavevectors.", "The holes lie in one valley at Γ. The band nearest the gap holds 89% of the holes, and the next bands hold the rest.", "The acoustic phonons (the three lowest branches) cause about 20% of the resistance, as found by a run with them alone.", "The permittivities are PBEsol's, with its gap widened by 0.44 eV, as much as HSE06 widens it between PBEsol's edges. 1/ε∞ − 1/ε₀, together with the polar phonons' energy, sets how strongly those of long wavelength scatter. At shorter wavelengths the scattering keeps more of PBEsol's own screening.", "The Seebeck coefficient and the power factor are from a model with these carriers alone, in which the conductivity is a power of the energy, fitted to the Boltzmann equation's solution. The power factor is the highest within the doping that the model covers, at about 8 × 10¹⁹ per cm³. The model leaves out scattering by dopants, screening by their carriers, and phonon drag. In our tests on 19 samples of seven crystals, within the doping that it covers, it gave 0.3 to 1.4 times the measured Seebeck coefficients, and typically 0.8 times. It gave 1.2 to 6 times four measured power factors. With a third as many wavevectors the power factor is 26% higher, so it isn't converged. On that mesh the mobility changes the other way, so the difference comes from the model's fitted exponent or the density-of-states mass.", "With PBEsol's own bands (conductivity mass 0.46 mₑ) and electronic permittivity (15.9), the mobility would be about the same. With a third as many wavevectors for the carriers, the mobility is 32% lower, so the value isn't converged. That coarser mesh, or one like it, gave the acoustic phonons' share and the values on PBEsol's own bands, which may be far off, so the share isn't among the values.", "The remaining notes are on the crystal's structure and ground state.", "In r²SCAN, a gap as narrow as this crystal's is often half the real one, or less."]}, "run_times": {"this_property": ["ABINIT, PBEsol search for band valleys with its ground state (3 atoms, bands with spin–orbit coupling): 91 s on 32 vCPUs (AMD EPYC).", "ABINIT, PBEsol DFPT electron–phonon coupling with its ground state and iterative Boltzmann mobilities (3 atoms, 4×4×4 q-mesh, k-meshes up to 46×46×46 near the band edge, bands with spin–orbit coupling): 11 min on 60 vCPUs (AMD EPYC)."]}}